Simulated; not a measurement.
{"formula": "TaNb2W3", "space_group": "P4/mmm", "property": "optical response and colour of a metal", "method": {"name": "r²SCAN", "program": "dft", "known_error": "In our tests on 21 metals, its reflectance near 633 nm missed the measured one by 4 percentage points in the median, but by 19 to 28 in copper, TiN and AuAl₂, and in an earlier test by 38 in VN."}, "notes": ["The spectrum is that of independent particles, without local fields or spin–orbit coupling. The free electrons' damping isn't calculated, but taken as 0.1 eV. The transitions between bands are smeared by 0.1 eV, and their lifetimes, which would smooth peaks and dips, are left out.", "A reflectance is a flat surface's at normal incidence, and the colour is that of its mirror reflection in daylight. They and ε are means over polarisations. The film is free-standing and has that mean ε, and the sunlight is AM1.5G. The sphere is far smaller than the wavelength, and a value for a range is a mean over photon energy.", "The lowest plasmon is taken as the first energy at which ε₁ rises through zero with an ε₂ under 2, or under 5 if that zero is sharp. The strongest peak of energy loss can lie far higher. Over 8 eV ε₁ often grazes zero, so the plasmon can be many eV wide, and another zero could have counted. Its energy hasn't been tested against measurement."], "values": {"unscreened_plasma_energy_of_free_electrons_eV": 7.81, "least_unscreened_plasma_energy_over_polarisations_eV": 7.37, "polarisation_of_plasmon_and_onset": "none, as they are those of the mean ε", "lowest_plasmon_eV": 14.65, "interband_onset_eV": null, "reflectance_percent": {"450 nm": 52, "550 nm": 51, "633 nm": 57, "650 nm": 59}, "permittivity_at_633_nm": {"ε1": -4.4, "ε2": 17}, "interband_ε2": {"0.5 eV": 33, "0.75 eV": 25, "1 eV": 24, "1.25 eV": 22, "1.5 eV": 24, "2 eV": 16, "3 eV": 19, "5 eV": 24}, "plasmonic_quality_−ε1/ε2_at_633_nm": 0.26, "colour_CIELAB": {"L*": 77, "a*": 3, "b*": 0, "C*": 3}, "sunlight_absorbed_by_an_opaque_piece_percent": 34, "daylight_through_a_10_nm_film_percent": 24, "width_of_hyperbolic_range_eV": 0.0, "absorption_of_a_small_sphere_in_water_um2_per_um3": {"400 to 700 nm": 13, "700 to 1350 nm": 4.2}, "mean_interband_ε2_from_800_to_2500_nm": 24}, "structure": {"cell": {"a": 3.227, "c": 9.683}, "sites": [["Ta", "1a", 0, 0, 0], ["Nb", "2g", 0, 0, 0.3331], ["W", "1d", 0.5, 0.5, 0.5], ["W", "2h", 0.5, 0.5, 0.1669]], "relaxed_in": "r²SCAN", "starting_structure": "a calculated one from the Alexandria database"}, "ground_state": {"method": "r²SCAN", "program": "dft", "energy_above_hull_meV_per_atom": 23, "magnetic_order": "none"}, "notes_on_the_results": {"notes": ["The free electrons' plasma energy is 7.81 eV (8.0 across c and 7.4 along c). The mean ε₁ first rises through zero at 2.16 eV, but with an ε₂ of 17 that is too damped to count as a plasmon. The lowest zero that is sharp, or has little loss, is the plasmon at 14.65 eV.", "Up to 8 eV, the mean ε₂ of the transitions between bands has a local peak of 24 at 4.9 eV. It is already over 1 at 0.3 eV, the lowest energy that is looked at, so no onset is given. A clear window, in which it stays under 1 just above the plasmon, is looked for only where the plasmon lies under 5 eV.", "Between 0.5 and 5 eV, a small sphere of it in water absorbs with its most prominent peak at 3.92 eV, where its cross-section for each volume is 28 μm² per μm³ and ε is 1.3 + 13i. The sphere's plasmon needs ε₁ near −3.5 and a small ε₂."]}, "run_times": {"this_property": ["r²SCAN single point with independent-particle optics (6 atoms, 588 k-points, 147-point k-mesh for the optics, 103 bands, k·p interpolation between the k-points): 58 s on 4 vCPUs (AMD EPYC)."]}}